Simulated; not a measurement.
{"formula": "La2Zr2O7", "space_group": "Fd-3m", "property": "point defect", "of": {"defect": "O vacancy", "site": ["O", "48f", 0.4184, 0.125, 0.125]}, "method": {"name": "DD-RSH-CAM supercell at one k-point, with the atoms held where r²SCAN left them after a search in PBEsol, and corrected for its size", "program": "VASP 6.6.1, with our DFT code for the band gap and the permittivities, and pydefect 0.10.1 for the correction", "known_error": "Seven anion vacancies' levels were 0.2 eV from measured ones on average."}, "notes": ["A charge more negative than −2 would be unusual for this defect, and isn't counted.", "The remaining notes are on the crystal's structure and ground state.", "The gap in r²SCAN is typically 20 to 30% too narrow, by our tests."], "caution": "Some of these results are doubtful; see the notes after them.", "values": {"host_band_gap_eV": 6.72, "stable_charges": [2, 1, 0, -1, -2], "further_charges_may_be_stable": true, "transition_levels": [{"charges": "+2/+1", "above_valence_band_eV": 4.52, "below_conduction_band_eV": 2.2}, {"charges": "+1/0", "above_valence_band_eV": 5.23, "below_conduction_band_eV": 1.5}, {"charges": "0/-1", "above_valence_band_eV": 5.54, "below_conduction_band_eV": 1.18}, {"charges": "-1/-2", "above_valence_band_eV": 5.67, "below_conduction_band_eV": 1.06}]}, "structure": {"origin_choice": 2, "cell": {"a": 10.814}, "sites": [["La", "16c", 0, 0, 0], ["Zr", "16d", 0.5, 0.5, 0.5], ["O", "8a", 0.125, 0.125, 0.125], ["O", "48f", 0.4184, 0.125, 0.125]], "relaxed_in": "r²SCAN", "starting_structure": "a measured one from the Crystallography Open Database"}, "ground_state": {"method": "r²SCAN", "program": "our DFT code", "energy_above_hull_meV_per_atom": 0, "magnetic_order": "none"}, "notes_on_the_results": {"notes": ["Charges from +2 to −4 were calculated, in a supercell of 88 atoms whose images lie 10.8 Å apart. There, at one mean-value k-point, away from Γ, VASP relaxed 18 defect structures with PBEsol, and then, with r²SCAN, the best at each charge that the defect held. A relaxation stops, often at its first step in the second functional, once it is predicted to gain under 4 meV more in the first or 8 meV in the second, and that gain is counted. One that runs out of steps may have up to 50 meV left. The size correction (after Kumagai and Oba) uses a static permittivity of 30. Of two sites it is on the one that is lowest at a charge of +2, by 1.59 eV in PBEsol. Its other charges were started only there, and on another site its levels may differ.", "VASP then ran DD-RSH-CAM on seven of the defect's structures and on the perfect cell, with the atoms held. Those are the states that were stable in r²SCAN or might become so, and the hybrid hasn't tested any other charge. The valence-band top is the perfect cell's highest level, moved by r²SCAN's step from its k-point to the true top, and the gap of 6.7 eV is DD-RSH-CAM's by our DFT code. DD-RSH-CAM's share of exact exchange falls from 100% at short range to 22% at long range, which is the inverse of the crystal's electronic permittivity, and is half way between at 0.3 Å. Where a band edge is made of d levels whose shell isn't full, DD-RSH-CAM's gap can be far too wide: by 1 to 3 eV in the monoxides from MnO to NiO (Liu et al., 2020, J. Phys.: Condens. Matter 32, 015502). In our tests it is 0.7 eV too wide in TiO₂, whose shell is empty, and in LiCoO₂, whose cobalt has no moment, it is 6.5 eV where HSE06 gives 4.2.", "The study in r²SCAN has these doubts. At a charge of −3, but for the move of the conduction-band bottom to HSE06's, electrons are bound hardly more deeply than in the perfect crystal, if at all, and may lie on the host. So that charge isn't counted. Whether a charge more negative than −1 is stable isn't known, since that turns on an energy that this method can't give. The hybrid ran only on its structures, so a level beside a charge of −3 isn't settled here either.", "As the Fermi level rises through the gap, the defect's charge seems to go from +2 to +1, then 0, then −1, then −2, then −3, then −4. (+2/+1) lies 4.52 eV above the valence-band top and 2.20 eV below the conduction-band bottom. (+1/0) lies 5.23 eV above the valence-band top and 1.50 eV below the conduction-band bottom. (0/−1) lies 5.54 eV above the valence-band top and 1.18 eV below the conduction-band bottom. (−1/−2) lies 5.67 eV above the valence-band top and 1.06 eV below the conduction-band bottom. (−2/−3) isn't settled, and came out 5.68 eV above the valence-band top and 1.05 eV below the conduction-band bottom. (−3/−4) isn't settled, and came out 5.89 eV above the valence-band top and 0.83 eV below the conduction-band bottom.", "Counting from the valence-band top, the study from r²SCAN's energies, in HSE06's gap of 5.6 eV, has (+2/+1) at 3.69 eV; (+1/0) at 4.28 eV; (0/−1) at 4.53 eV; (−1/−3) at 4.68 eV; (−3/−4) at 4.98 eV. That puts (+2/+1) 1.91 eV, (+1/0) 1.33 eV, (0/−1) 1.07 eV, (−1/−3) 0.92 eV and (−3/−4) 0.62 eV below HSE06's conduction-band bottom. Not all of that study's levels are settled.", "At a charge of +2, its 2 nearest Zr (at first 2.11 Å away) move about 0.25 Å outwards. At a charge of +1, with one unpaired electron and 51% of the atoms' spin on two Zr, its 2 nearest Zr (at first 2.11 Å away) move about 0.1 Å outwards. At a charge of 0, its 2 nearest Zr (at first 2.11 Å away) move about 0.05 Å outwards. At a charge of −1, with one unpaired electron and 77% of the atoms' spin on four Zr and two La, its 2 nearest Zr (at first 2.11 Å away) move by under 0.05 Å on average. At a charge of −2, its 2 nearest Zr (at first 2.11 Å away) move about 0.1 Å inwards.", "At a charge of −3 or −4 the defect has more electrons than its kind usually holds. The extra electrons may be trapped on the host's atoms beside it, and no run shows whether they would be lower if trapped far away.", "The charge −1 is stable by only 0.06 eV, which is within this method's error, so it may not be stable at all. In the study in r²SCAN, the last electron at a charge of −2 is bound hardly more deeply, if at all, than one that traps itself in the perfect crystal, which gains perhaps 0.85 eV with its self-interaction avoided. So it may belong or pass to the host, and that charge may not be stable.", "The remaining notes are on the crystal's structure and ground state.", "Learned potentials relaxed some other structures of this formula and put them higher, and DFT didn't calculate them, so one may still be lower."]}, "run_times": {"this_property": ["Our DFT code, r²SCAN DFPT permittivity and Born charges with their ground state (22 atoms, 3×3×3 k-mesh, further k-points of its own for the field's response): 9 s on 16 vCPUs (AMD EPYC).", "Our DFT code, RPA@r²SCAN dielectric matrix at one q-point with its ground state (22 atoms, 1 k-point, 1,319 empty bands, 150 eV screening cutoff): 14 s on 16 vCPUs (AMD EPYC).", "Our DFT code, DD-RSH-CAM single point (22 atoms, 16 k-points): 42 s on 16 vCPUs (Intel Xeon).", "Our DFT code, r²SCAN single point (22 atoms, 3×3×3 k-mesh): 5 s on 4 vCPUs (AMD EPYC).", "Our DFT code, HSE06 single point (22 atoms, 16 k-points): 23 s on 16 vCPUs (AMD EPYC).", "Our DFT code, r²SCAN single point with band energies (22 atoms, 4×4×4 k-mesh, bands at 4 k-points): 12 s on 4 vCPUs (AMD EPYC).", "Our DFT code, r²SCAN DFPT Γ-point phonons, permittivity and Born charges with their ground state (22 atoms, 3×3×3 k-mesh, further k-points of its own for the field's response): 35 s on 16 vCPUs (AMD EPYC).", "pydefect, finite-size charge corrections, 28 runs: 2 to 3 s each on 4 vCPUs (AMD EPYC), summing to 76 s.", "Its runs, timed or not, include those on the perfect crystal, and the semilocal search for the defect's structures."]}}